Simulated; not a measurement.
{"formula": "YMn8Fe4", "space_group": "Cm", "property": "magnetic ground state among collinear orders", "method": {"name": "r²SCAN", "program": "dft", "known_error": "On metals of V to Ni other than oxides and halides in our tests, it told rightly whether a magnet has a net moment or is an antiferromagnet in 82 of 96, made strong magnets' net moments 14% too large on average, and gave moments to 13 of 22 that have no magnetic order. Its competing phases and elements may have used one too. Put on one zero, their energies agreed within 0.13 meV per atom in nine of ten, but about one magnetic run in fifty ended in another state."}, "notes": ["The moments are spins alone, and a site's is that within a sphere whose radius is about 0.4 of its atom's shortest bond.", "A label such as Mn4 counts that element's sites, in the structure's order.", "The polarisation is averaged over about 0.1 eV.", "Moments that are too large can reverse the polarisation's sign, as they do in iron.", "r²SCAN puts the magnetic metals Cr, Fe and Co too low in energy beside many of their compounds, so one that has been made can seem unstable, most of all where that element is among its competing phases.", "In our tests r²SCAN made most magnetic metals' net moments too large, a few by over half. A weak moment can be several times too large, and even a large one may not be real.", "r²SCAN's large moments on Mn made several metals' volumes over 5% too large in our tests."], "caution": "Some of these results are doubtful; see the notes after them.", "values": {"magnetic_order": "ferrimagnetic", "kind_of_order_is_decided_in_this_method": true, "net_moment_μB_per_formula_unit": 1.41, "magnetisation_T": 0.088, "site_moments_μB": {"Mn4": 3.57, "Mn7": -3.46, "Mn2": -3.45, "Mn1": 3.58, "Mn3": -3.22, "Mn8": -3.48, "Mn5": 3.41, "Mn6": 3.57, "Fe2": -1.96, "Fe1": 2.35}, "spin_polarisation_at_fermi_level_percent": 11, "list_of_orders": [{"order": "the ground state's order (spins opposed in none of the Fe–Fe pairs at 2.42 Å, all of the Mn–Mn pairs at 2.50 Å, half of the Fe–Mn pairs at 2.52 Å, half at 2.67 Å, 2/3 of the Mn–Mn pairs at 2.71 Å and all of the Fe–Fe pairs at 4.38 Å)", "energy_meV_per_magnetic_atom": -197}, {"order": "spins opposed in none of the Fe–Fe pairs at 2.42 Å, all of the Mn–Mn pairs at 2.50 Å, half of the Fe–Mn pairs at 2.52 Å, half at 2.67 Å, 5/6 of the Mn–Mn pairs at 2.71 Å and all of the Fe–Fe pairs at 4.38 Å", "energy_meV_per_magnetic_atom": -182}, {"order": "spins opposed in none of the Fe–Fe pairs at 2.42 Å, all of the Mn–Mn pairs at 2.50 Å, half of the Fe–Mn pairs at 2.52 Å, half at 2.67 Å, 5/6 of the Mn–Mn pairs at 2.71 Å and none of the Fe–Fe pairs at 4.38 Å", "energy_meV_per_magnetic_atom": -173}, {"order": "spins opposed in all of the Fe–Fe pairs at 2.42 Å, none of the Mn–Mn pairs at 2.50 Å, half of the Fe–Mn pairs at 2.52 Å, half at 2.67 Å, all of the Mn–Mn pairs at 2.71 Å and half of the Fe–Fe pairs at 4.38 Å", "energy_meV_per_magnetic_atom": -117}, {"order": "Fe opposed to Mn (spins opposed in none of the Fe–Fe pairs at 2.42 Å, none of the Mn–Mn pairs at 2.50 Å, all of the Fe–Mn pairs at 2.52 Å, all at 2.67 Å, none of the Mn–Mn pairs at 2.71 Å and none of the Fe–Fe pairs at 4.38 Å)", "energy_meV_per_magnetic_atom": -32}, {"order": "parallel spins", "energy_meV_per_magnetic_atom": 0}]}, "structure": {"cell": {"a": 12.396, "b": 4.834, "c": 8.734, "beta": 134.78}, "sites": [["Y", "2a", 0, 0, 0], ["Mn", "2a", 0.0006, 0, 0.6451], ["Mn", "2a", 0.0126, 0, 0.3712], ["Mn", "2a", 0.2847, 0, 0.7947], ["Mn", "2a", 0.3554, 0, 0.3706], ["Mn", "2a", 0.507, 0, 0.8043], ["Mn", "2a", 0.5086, 0, 0.2376], ["Mn", "2a", 0.6392, 0, 0.654], ["Mn", "2a", 0.7244, 0, 0.2389], ["Fe", "4b", 0.2546, 0.2443, 0.0152], ["Fe", "4b", 0.2612, 0.2508, 0.5286]], "relaxed_in": "r²SCAN", "starting_structure": "a calculated one from the Materials Project"}, "ground_state": {"method": "r²SCAN", "program": "dft", "energy_above_hull_meV_per_atom": 66}, "notes_on_the_results": {"notes": ["By their coarse meshes of k-points, the list's energies can be several meV off.", "The crystal's relaxation began in space group I4/mmm with 13 atoms in the primitive cell, and didn't keep that symmetry.", "Spins are parallel out to 2.47 Å, and opposed in all of the Fe2–Mn5 pairs at 2.49 Å and in all of the Mn4–Mn7 pairs at 2.50 Å.", "This is the lowest state found from 69 collinear starts. The list's distances and energies, per Mn or Fe atom, are from rougher runs with fewer k-points, on one structure close to the final one. With the two compared states relaxed and with the full k-points, this state lies 165 meV per Mn or Fe atom below parallel spins. The list leaves out further states, from −171 up."]}}